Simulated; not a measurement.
{"formula": "Y2AgGe2", "space_group": "C2/m", "property": "magnetic ground state among collinear orders", "method": {"name": "r²SCAN", "program": "dft", "known_error": "On metals with no moment on V to Ni or in an f shell in our tests, it told rightly whether a magnet has a net moment or is an antiferromagnet in 4 of 7, gave moments to 7 of 18 that have no magnetic order, and made weak magnets' moments several times too large. Its competing phases and elements may have used any of our builds. Put on one zero, their energies agreed within 0.13 meV per atom in nine of ten, but about one magnetic run in fifty ended in another state."}, "notes": ["The moments are spins alone, and a site's is that within a sphere whose radius is about 0.4 of its atom's shortest bond.", "A label such as Y1 counts that element's sites, in the structure's order."], "caution": "Some of these results are doubtful; see the notes after them.", "structure": {"cell": {"a": 10.98, "b": 4.313, "c": 10.334, "beta": 117.99}, "sites": [["Y", "4i", 0.0014, 0, 0.179], ["Y", "4i", 0.1875, 0, 0.6015], ["Ag", "4i", 0.2809, 0, 0.1398], ["Ge", "4i", 0.3692, 0, 0.9263], ["Ge", "4i", 0.4737, 0, 0.611]], "relaxed_in": "r²SCAN", "starting_structure": "a calculated one from the Alexandria database"}, "values": {"magnetic_order": "ferromagnetic", "kind_of_order_is_decided_in_this_method": false, "net_moment_μB_per_formula_unit": 0.53, "magnetisation_T": 0.057, "site_moments_μB": {"Y1": 0.07, "Y2": 0.13}, "spin_polarisation_at_fermi_level_percent": -37, "list_of_orders": [{"order": "parallel spins", "energy_meV_per_magnetic_atom": 0}, {"order": "no moments", "energy_meV_per_magnetic_atom": 13.0}]}, "ground_state": {"method": "r²SCAN", "program": "dft", "energy_above_hull_meV_per_atom": 69}, "notes_on_the_results": {"notes": ["By their coarse meshes of k-points, the list's energies can be several meV off.", "The polarisation is averaged over about 0.1 eV, and is negative since it favours the minority spin.", "The magnetic order is undecided, since a rougher run with opposed spins, which are slight within the atomic spheres, ended near or below parallel spins and wasn't followed up. The values are for the lowest of the other states. DFT often gives a metal weak moments that the real one lacks, so this one's may not be real.", "No state is clearly lower than this one, of those found from seven collinear starts. The list's distances and energies, per Y, are from rougher runs with fewer k-points, on the structure relaxed from parallel spins. With the two compared states relaxed and with the full k-points, the best other state lies 10.5 meV per Y higher. One rougher run, whose opposed spins are slight within the atomic spheres, ended 2.4 meV per Y above parallel spins, and isn't counted among the other states. So parallel spins may lead by less or not at all."]}}